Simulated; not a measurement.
{"series": "Core levels after adsorption of compounds of Hf on amorphous Si₂N₂O with 1.7 NH₂, 3.4 OH and 3.4 NH per nm²", "what_changes": "the ligands", "about": "These values are gathered from the members' own records, and the series may have further members that aren't given here. A pair of members is compared in the methods that have both. The methods disagree on it if two put it in opposite orders, each by more than any stated margin, and it's otherwise too close to tell if one is within that margin. Signs are counted likewise. A percentage is null where the mean size is within the margin. Agreement between methods doesn't show that they're right.", "quantities": [{"quantity": "Hf 4f7/2 binding energy from the clean face's vacuum level, in eV", "methods_and_checks": ["Plane-wave PAW DFT in VASP 6.6.1, as the difference of total energies with and without a core hole, corrected on a surface for the hole's periodic images. Each functional takes the same structure, which r²SCAN+rVV10 in our DFT code relaxed, mostly from a learned potential's proposal. Each element's binding energies are tied to one measured line, so the functionals' agreement on their size shows little, and it's their changes between members that test them. The runs have a frozen core, and on our test molecules r²SCAN's 2p shifts of Al, Si, P and S were on average 6 to 7% larger than all-electron PySCF's, by up to 0.6 eV, and some metals' were off by as large a share or more. A small shift whose initial- and final-state parts nearly cancel can be off by a larger one. A member with unlike atoms of an element gives the sort that its note names. Unless the quantity names an element, that atom can be of another element from one member to the next, as the one that binds comes first. Outside metals each face has its own zero, its vacuum level, so a change of binding energy between faces includes that of their potentials, and spectra wouldn't show it as it stands. Members can differ in their site and coverage, and their own records have the known errors."], "members": [{"member": "HfF4", "note": "4f7/2 of Hf in HfF4, bonded to 4 F, and to 2 N of the surface; its sort is unchecked against measurements", "r²SCAN": 22.28, "HSE06": 22.29, "PBEsol": 21.85}, {"member": "HfCl4", "note": "4f7/2 of Hf in HfCl4, bonded to 4 Cl, and to 2 N of the surface; its sort is unchecked against measurements", "r²SCAN": 22.26, "HSE06": 22.25, "PBEsol": 21.8}, {"member": "HfBr4", "note": "4f7/2 of Hf in HfBr4, bonded to 4 Br, and to 2 N of the surface; its sort is unchecked against measurements", "r²SCAN": 22.12, "HSE06": 22.13, "PBEsol": 21.68}, {"member": "HfI4", "note": "4f7/2 of Hf in HfI4, bonded to 4 I, and to O of the surface; its sort is unchecked against measurements", "r²SCAN": 21.08, "HSE06": 21.12, "PBEsol": 20.74}, {"member": "Hf(OMe)4", "note": "4f7/2 of Hf in Hf(OMe)4, bonded to 4 O, and to O of the surface; its sort is unchecked against measurements", "r²SCAN": 21.25, "HSE06": 21.27, "PBEsol": 20.9}, {"member": "Hf(NMe2)4", "note": "4f7/2 of Hf in Hf(NMe2)4, bonded to 4 N, and to 2 N of the surface; its own record has a doubt; its sort is unchecked against measurements", "r²SCAN": 20.54, "HSE06": 20.54, "PBEsol": 20.17}], "agreement": {"margin": 0.1, "all methods": {"on_each_member's_sign": {"agree": 6, "disagree": 0}, "on_each_pair's_order": {"agree": 14, "disagree": 0, "too_close_to_tell": 1}}, "HSE06 against r²SCAN": {"on_each_member's_sign": {"agree": 6, "disagree": 0}, "on_each_pair's_order": {"agree": 14, "disagree": 0, "too_close_to_tell": 1}, "mean_difference": 0.0117, "mean_absolute_difference_as_percent_of_the_mean_size": 0.1, "mean_absolute_difference_in_changes_between_members_as_percent_of_their_mean_size": 2.4}, "PBEsol against r²SCAN": {"on_each_member's_sign": {"agree": 6, "disagree": 0}, "on_each_pair's_order": {"agree": 14, "disagree": 0, "too_close_to_tell": 1}, "mean_difference": -0.398, "mean_absolute_difference_as_percent_of_the_mean_size": 1.8, "mean_absolute_difference_in_changes_between_members_as_percent_of_their_mean_size": 7.1}}}, {"quantity": "shift of the named atom's line from the free molecule's, in eV", "methods_and_checks": ["Plane-wave PAW DFT in VASP 6.6.1, as the difference of total energies with and without a core hole, corrected on a surface for the hole's periodic images. Each functional takes the same structure, which r²SCAN+rVV10 in our DFT code relaxed, mostly from a learned potential's proposal. Each element's binding energies are tied to one measured line, so the functionals' agreement on their size shows little, and it's their changes between members that test them. The runs have a frozen core, and on our test molecules r²SCAN's 2p shifts of Al, Si, P and S were on average 6 to 7% larger than all-electron PySCF's, by up to 0.6 eV, and some metals' were off by as large a share or more. A small shift whose initial- and final-state parts nearly cancel can be off by a larger one. A member with unlike atoms of an element gives the sort that its note names. Unless the quantity names an element, that atom can be of another element from one member to the next, as the one that binds comes first. Outside metals each face has its own zero, its vacuum level, so a change of binding energy between faces includes that of their potentials, and spectra wouldn't show it as it stands. Members can differ in their site and coverage, and their own records have the known errors."], "members": [{"member": "HfF4", "note": "4f7/2 of Hf in HfF4, bonded to 4 F, and to 2 N of the surface; counted from free HfF4's Hf bonded to 4 F; its sort is unchecked against measurements", "r²SCAN": -2.93, "HSE06": -2.98, "PBEsol": -3.01}, {"member": "HfCl4", "note": "4f7/2 of Hf in HfCl4, bonded to 4 Cl, and to 2 N of the surface; counted from free HfCl4's Hf bonded to 4 Cl; its sort is unchecked against measurements", "r²SCAN": -2.01, "HSE06": -2.02, "PBEsol": -2.09}, {"member": "HfBr4", "note": "4f7/2 of Hf in HfBr4, bonded to 4 Br, and to 2 N of the surface; counted from free HfBr4's Hf bonded to 4 Br; its sort is unchecked against measurements", "r²SCAN": -1.76, "HSE06": -1.75, "PBEsol": -1.82}, {"member": "HfI4", "note": "4f7/2 of Hf in HfI4, bonded to 4 I, and to O of the surface; counted from free HfI4's Hf bonded to 4 I; its sort is unchecked against measurements", "r²SCAN": -2.21, "HSE06": -2.22, "PBEsol": -2.22}, {"member": "Hf(OMe)4", "note": "4f7/2 of Hf in Hf(OMe)4, bonded to 4 O, and to O of the surface; counted from free Hf(OMe)4's Hf bonded to 4 O; its sort is unchecked against measurements", "r²SCAN": -0.28, "HSE06": -0.27, "PBEsol": -0.3}, {"member": "Hf(NMe2)4", "note": "4f7/2 of Hf in Hf(NMe2)4, bonded to 4 N, and to 2 N of the surface; counted from free Hf(NMe2)4's Hf bonded to 4 N; its own record has a doubt; its sort is unchecked against measurements", "r²SCAN": 0.34, "HSE06": 0.35, "PBEsol": 0.25}], "agreement": {"margin": 0.1, "all methods": {"on_each_member's_sign": {"agree": 6, "disagree": 0}, "on_each_pair's_order": {"agree": 15, "disagree": 0}}, "HSE06 against r²SCAN": {"on_each_member's_sign": {"agree": 6, "disagree": 0}, "on_each_pair's_order": {"agree": 15, "disagree": 0}, "mean_difference": -0.00667, "mean_absolute_difference_as_percent_of_the_mean_size": 1.0, "mean_absolute_difference_in_changes_between_members_as_percent_of_their_mean_size": 1.7}, "PBEsol against r²SCAN": {"on_each_member's_sign": {"agree": 6, "disagree": 0}, "on_each_pair's_order": {"agree": 15, "disagree": 0}, "mean_difference": -0.0567, "mean_absolute_difference_as_percent_of_the_mean_size": 3.6, "mean_absolute_difference_in_changes_between_members_as_percent_of_their_mean_size": 2.7}}}, {"quantity": "shift from the substrate's own line, of a surface atom that the species has changed, in eV", "methods_and_checks": ["Plane-wave PAW DFT in VASP 6.6.1, as the difference of total energies with and without a core hole, corrected on a surface for the hole's periodic images. Each functional takes the same structure, which r²SCAN+rVV10 in our DFT code relaxed, mostly from a learned potential's proposal. Each element's binding energies are tied to one measured line, so the functionals' agreement on their size shows little, and it's their changes between members that test them. The runs have a frozen core, and on our test molecules r²SCAN's 2p shifts of Al, Si, P and S were on average 6 to 7% larger than all-electron PySCF's, by up to 0.6 eV, and some metals' were off by as large a share or more. A small shift whose initial- and final-state parts nearly cancel can be off by a larger one. A member with unlike atoms of an element gives the sort that its note names. Unless the quantity names an element, that atom can be of another element from one member to the next, as the one that binds comes first. Outside metals each face has its own zero, its vacuum level, so a change of binding energy between faces includes that of their potentials, and spectra wouldn't show it as it stands. Members can differ in their site and coverage, and their own records have the known errors."], "members": [{"member": "HfF4", "note": "1s of surface N bonded to 2 H and Si, and to Hf of the species; its sort is unchecked against measurements", "r²SCAN": 2.0, "HSE06": 1.98, "PBEsol": 1.85}, {"member": "HfCl4", "note": "1s of surface N bonded to 2 H and Si, and to Hf of the species; its sort is unchecked against measurements", "r²SCAN": 2.21, "HSE06": 2.2, "PBEsol": 2.05}, {"member": "HfBr4", "note": "1s of surface N bonded to 2 H and Si, and to Hf of the species; its sort is unchecked against measurements", "r²SCAN": 2.18, "HSE06": 2.17, "PBEsol": 2.01}, {"member": "HfI4", "note": "1s of surface O bonded to Si, and to Hf of the species; its sort is unchecked against measurements", "r²SCAN": -1.03, "HSE06": -1.0, "PBEsol": -0.94}, {"member": "Hf(OMe)4", "note": "1s of surface O bonded to H and Si, and to Hf of the species; its sort is unchecked against measurements", "r²SCAN": 0.96, "HSE06": 0.99, "PBEsol": 0.88}, {"member": "Hf(NMe2)4", "note": "2p3/2 of surface Si bonded to O and 3 N, and to N of the species; its own record has a doubt; its sort is unchecked against measurements", "r²SCAN": 0.23, "HSE06": 0.27, "PBEsol": 0.19}], "agreement": {"margin": 0.1, "all methods": {"on_each_member's_sign": {"agree": 6, "disagree": 0}, "on_each_pair's_order": {"agree": 14, "disagree": 0, "too_close_to_tell": 1}}, "HSE06 against r²SCAN": {"on_each_member's_sign": {"agree": 6, "disagree": 0}, "on_each_pair's_order": {"agree": 14, "disagree": 0, "too_close_to_tell": 1}, "mean_difference": 0.01, "mean_absolute_difference_as_percent_of_the_mean_size": 1.6, "mean_absolute_difference_in_changes_between_members_as_percent_of_their_mean_size": 2.0}, "PBEsol against r²SCAN": {"on_each_member's_sign": {"agree": 6, "disagree": 0}, "on_each_pair's_order": {"agree": 14, "disagree": 0, "too_close_to_tell": 1}, "mean_difference": -0.085, "mean_absolute_difference_as_percent_of_the_mean_size": 8.0, "mean_absolute_difference_in_changes_between_members_as_percent_of_their_mean_size": 7.5}}}, {"quantity": "C 1s binding energy from the clean face's vacuum level, in eV", "methods_and_checks": ["Plane-wave PAW DFT in VASP 6.6.1, as the difference of total energies with and without a core hole, corrected on a surface for the hole's periodic images. Each functional takes the same structure, which r²SCAN+rVV10 in our DFT code relaxed, mostly from a learned potential's proposal. Each element's binding energies are tied to one measured line, so the functionals' agreement on their size shows little, and it's their changes between members that test them. The runs have a frozen core, and on our test molecules r²SCAN's 2p shifts of Al, Si, P and S were on average 6 to 7% larger than all-electron PySCF's, by up to 0.6 eV, and some metals' were off by as large a share or more. A small shift whose initial- and final-state parts nearly cancel can be off by a larger one. A member with unlike atoms of an element gives the sort that its note names. Unless the quantity names an element, that atom can be of another element from one member to the next, as the one that binds comes first. Outside metals each face has its own zero, its vacuum level, so a change of binding energy between faces includes that of their potentials, and spectra wouldn't show it as it stands. Members can differ in their site and coverage, and their own records have the known errors."], "members": [{"member": "Hf(OMe)4", "note": "1s of C in Hf(OMe)4, bonded to 3 H and O; its sort is unchecked against measurements", "r²SCAN": 291.2, "HSE06": 291.23, "PBEsol": 291.12}, {"member": "Hf(NMe2)4", "note": "1s of C in Hf(NMe2)4, bonded to 3 H and N; its own record has a doubt; its sort is unchecked against measurements", "r²SCAN": 290.12, "HSE06": 290.15, "PBEsol": 290.02}], "agreement": {"margin": 0.1, "all methods": {"on_each_member's_sign": {"agree": 2, "disagree": 0}, "on_each_pair's_order": {"agree": 1, "disagree": 0}}, "HSE06 against r²SCAN": {"on_each_member's_sign": {"agree": 2, "disagree": 0}, "on_each_pair's_order": {"agree": 1, "disagree": 0}, "mean_difference": 0.03, "mean_absolute_difference_as_percent_of_the_mean_size": 0.0, "mean_absolute_difference_in_changes_between_members_as_percent_of_their_mean_size": 0.0}, "PBEsol against r²SCAN": {"on_each_member's_sign": {"agree": 2, "disagree": 0}, "on_each_pair's_order": {"agree": 1, "disagree": 0}, "mean_difference": -0.09, "mean_absolute_difference_as_percent_of_the_mean_size": 0.0, "mean_absolute_difference_in_changes_between_members_as_percent_of_their_mean_size": 1.9}}}]}